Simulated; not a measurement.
{"formula": "Cu2CdGeTeSe3", "space_group": "Cm", "property": "point defect", "of": {"defect": "F on Te's site"}, "method": {"name": "HSE06 supercell at one k-point, with the atoms held where r²SCAN+rVV10 left them after a search in PBEsol, and corrected for its size", "program": "VASP 6.6.1, with our DFT code for the band gap and the permittivities, our DFT code for the step to the valence-band top, and pydefect 0.10.1 for the correction", "known_error": "Twenty donors' levels were 0.13 eV from measured ones on average, but the eight deeper than 0.1 eV were 0.3 off and the worst 1.2. Any check of this hybrid's levels against measurement, here or in the notes, used r²SCAN's step from the supercell's highest filled level to the valence-band top. None was repeated with the hybrid's own step, which is used here. That step is calculated in our DFT code, and is taken to be the same in VASP."}, "notes": ["Charges from +1 to −1 were calculated, in a supercell of 48 atoms whose images lie 10.8 Å apart. There, at one mean-value k-point, away from Γ, VASP relaxed eleven defect structures with PBEsol, and then, with r²SCAN+rVV10, the best at each charge that the defect held. A relaxation stops, often at its first step in the second functional, once it is predicted to gain under 4 meV more in the first or 8 meV in the second, and that gain is counted. One that runs out of steps may have up to 50 meV left. The size correction (after Kumagai and Oba) uses a static permittivity of 12.7 to 13.5 by axis, from our DFT code's perturbation theory with r²SCAN. That functional gives this crystal a direct gap of only 0.16 eV, so the permittivity is a rough one, from a coarse k-mesh that avoids the points of high symmetry.", "Only the nearest neighbours are listed, so longer bonds may be left out.", "The remaining notes are on the crystal's structure and ground state.", "The ground state's two gaps alone don't show whether spin–orbit coupling has inverted the bands.", "r²SCAN+rVV10 puts Cu's and Ag's filled d levels too high, so such a compound's gap is typically 0.6 to 1.1 eV too narrow, and can close."], "caution": "Some of these results are doubtful; see the notes after them.", "values": {"host_band_gap_eV": 0.8, "stable_charges": [1, -1], "further_charges_may_be_stable": true, "transition_levels": [{"charges": "+1/-1", "above_valence_band_eV": 0.69, "below_conduction_band_eV": 0.1}]}, "structure": {"cell": {"a": 8.29, "b": 8.259, "c": 6.937, "beta": 125.91}, "sites": [["Cu", "4b", 0, 0.2365, 0], ["Cd", "2a", 0.4921, 0, 0.4749], ["Ge", "2a", 0.978, 0, 0.4824], ["Te", "2a", 0.3632, 0, 0.7678], ["Se", "2a", 0.8868, 0, 0.7536], ["Se", "4b", 0.3545, 0.2704, 0.2157]], "relaxed_in": "r²SCAN+rVV10", "starting_structure": "a calculated one from the Open Quantum Materials Database"}, "ground_state": {"method": "r²SCAN+rVV10", "program": "our DFT code", "energy_above_hull_meV_per_atom": 17, "magnetic_order": "none"}, "notes_on_the_results": {"notes": ["VASP then ran HSE06 on two of the defect's structures and on the perfect cell, with the atoms held. Those are the states that were stable in r²SCAN or might become so, and the hybrid hasn't tested any other charge. The valence-band top is the perfect cell's highest level, moved by HSE06's own step from its k-point to the true top, and the gap of 0.8 eV is HSE06's by our DFT code. These values leave out spin–orbit coupling, which narrows the ground state's gap by 0.07 eV. The step from the perfect cell's highest filled level to the valence-band top is 0.15 eV, by two HSE06 runs in our DFT code on r²SCAN+rVV10's structures: the perfect supercell at its one k-point, and the crystal's own cell on a k-mesh. Having only one k-point shifts that level, usually downwards through the exact exchange, and counting the step from it cancels that error.", "As the Fermi level rises through the gap, the defect's charge goes from +1 to −1. (+1/−1) lies 0.69 eV above the valence-band top and 0.10 eV below the conduction-band bottom. It takes more than one electron at once, but there the charge 0 lies 0.10 eV higher by a hydrogen-like estimate, so near that a negative U isn't shown.", "Counting from the valence-band top, the study from r²SCAN+rVV10's energies, in the same gap, has (+1/−1) at 0.57 eV.", "At a charge of +1, it has 1 Ge at 1.82 Å and 1 Cd at 2.72 Å, where Te had 2 Cu at 2.54 Å, 1 Ge at 2.59 Å and 1 Cd at 2.80 Å (of which 2 Cu are now 3.64 to 3.68 Å away), and lies 1.0 Å off the site. At a charge of −1, it has 1 Cu at 2.08 Å and 1 Cd at 2.16 Å, where Te had 2 Cu at 2.54 Å, 1 Ge at 2.59 Å and 1 Cd at 2.80 Å (of which 1 Cu is now 3.30 Å away and 1 Ge is now 2.79 Å away), and lies 0.9 Å off the site.", "The level (+1/−1) lies so near the conduction-band bottom that the charge −1 may not be stable."]}, "run_times": {"this_property": ["Our DFT code, r²SCAN single point, 2 runs (8 atoms): 12 s (60 k-points) and 26 s (200 k-points) on 4 vCPUs (AMD EPYC).", "Our DFT code, r²SCAN single point with band energies (8 atoms, 128 k-points, bands at 172 k-points): 19 s on 16 vCPUs (AMD EPYC).", "Our DFT code, r²SCAN single point with band energies (8 atoms, 128 k-points, bands at 15 k-points): 20 s on 4 vCPUs (AMD EPYC).", "Our DFT code, HSE06 single point with band energies, 2 runs (8 atoms, 75 k-points): 2.6 min (bands at 5 k-points) and 2.8 min (bands at 3 k-points) on 16 vCPUs (AMD EPYC).", "Our DFT code, HSE06 single point (8 atoms, 75 k-points): 73 s on 16 vCPUs (AMD EPYC).", "Our DFT code, r²SCAN single point with band energies (8 atoms, 100 k-points, bands at 4 k-points): 16 s on 4 vCPUs (AMD EPYC).", "Our DFT code, r²SCAN DFPT permittivity and Born charges with their ground state (8 atoms, 45 k-points): 3.2 min on 16 vCPUs (AMD EPYC).", "Our DFT code, r²SCAN DFPT Γ-point phonons with their ground state (8 atoms, 45 k-points): 16 min on 16 vCPUs (AMD EPYC).", "pydefect, finite-size charge corrections, 15 runs: 2 to 3 s each on 4 vCPUs (AMD EPYC), summing to 35 s.", "Our DFT code, HSE06 single point of the perfect supercell for the step to the valence-band top (48 atoms, 1 k-point): 53 s on 16 vCPUs (Intel Xeon).", "Our DFT code, HSE06 single point with band edges for the step to the valence-band top (8 atoms, 125 k-points): 2.9 min on 16 vCPUs (Intel Xeon).", "Its runs, timed or not, include those on the perfect crystal, and the semilocal search for the defect's structures."]}}